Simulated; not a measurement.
{"formula": "SrHfO3", "space_group": "Pnma", "property": "relaxed structure and ground state", "method": {"name": "r²SCAN", "program": "VASP 6.6.1", "in_general": "The crystal is relaxed with density functional theory in VASP, a plane-wave PAW code, using r²SCAN, a meta-GGA functional, with spin. DFT starts from a learned potential's guess (PET-MAD or PET-OMat) where that lies near the starting structure, and from the starting structure too where the guess goes far. A few collinear magnetic orders are tried wherever a moment survives, and the relaxation keeps the starting symmetry unless such an order lowers it. All this is at 0 K, for perfectly ordered crystals, without zero-point energy, spin–orbit coupling, a Hubbard U or long-range dispersion forces. VASP gives the energies, forces and stresses, and our own optimiser moves the atoms and the cell, with the stress corrected for the finite cutoff.", "caveats": ["In tests, the formation energies of hafnium's oxides and nitrides differed by up to 0.07 eV per atom between programs that used the same functional."]}, "values": {"volume_Å3_per_atom": 13.64, "density_g_per_cm3": 7.65, "formation_energy_eV_per_atom": -3.677, "cohesive_energy_eV_per_atom": 7.0, "band_gap_eV": 4.77, "least_direct_gap_eV": 4.79, "magnetic_order": "none"}, "structure": {"cell": {"a": 5.795, "b": 8.162, "c": 5.767}, "sites": [["Sr", "4c", 0.0262, 0.25, 0.4944], ["Hf", "4a", 0, 0, 0], ["O", "4c", 0.4851, 0.25, 0.5692], ["O", "8d", 0.2177, 0.5363, 0.7176]], "relaxed_in": "r²SCAN", "starting_structure": "a calculated one from the Materials Project", "before_relaxation": {"space_group": "Pnma", "cell": {"a": 5.777, "b": 8.141, "c": 5.761}, "sites": [["Sr", "4c", 0.0244, 0.25, 0.4948], ["Hf", "4a", 0, 0, 0], ["O", "4c", 0.4866, 0.25, 0.5663], ["O", "8d", 0.2193, 0.5348, 0.7193]]}}, "notes_on_the_results": {"notes": ["Relaxed SrHfO₃: space group Pnma, 20 atoms in the primitive cell, 13.64 Å³ per atom, 7.65 g/cm³", "Neighbours: Sr has 10 O at 2.53 to 3.26 Å [2 more O at 3.38 Å]. Hf has 6 O at 2.08 Å [HfO₆ octahedron]. O1 has 2 Hf at 2.08 Å (157° apart) and 4 Sr (2 at 2.53 to 2.69 and 2 at 3.17 to 3.26 Å). O2 has 2 Hf at 2.08 Å (158° apart) and 3 Sr (1 at 2.56, 1 at 2.79 and 1 at 2.89 Å). The shortest Sr–Hf distance is 3.42 Å.", "Formation energy: −3.677 eV per atom, from fcc Sr (space group Fm-3m, ferromagnetic in r²SCAN, unlike the real metal; the moments lower it by about 8 meV per atom), hcp Hf (space group P6_3/mmc) and O₂ molecules.", "Magnetism: no moments survive from a start with parallel spins.", "Band gap (r²SCAN): 4.77 eV, indirect, from a point near k = (0.47, 0.08, 0.47) to Γ. The least direct gap is 4.79 eV, at Γ. Here k is in the reciprocal axes of the conventional cell."]}, "run_times": {"this_calculation": ["VASP, r²SCAN single point, 2 runs (20 atoms): 4.4 min (72 k-points) and 7.6 min (24 k-points, spin-polarised, light settings) on 4 vCPUs.", "The learned potential PET-OMat, finite-difference Hessian to precondition DFT's relaxation (20 atoms): 8 s on 4 vCPUs (Intel Xeon).", "VASP, r²SCAN relaxation (20 atoms, 24 k-points, 2 steps): 1.9 min on 16 vCPUs (Intel Xeon).", "VASP, r²SCAN single point with band energies (20 atoms, 36 k-points, bands at 102 k-points): 8.9 min on 16 vCPUs (AMD EPYC).", "Together these used 3.7 vCPU-hours."]}}